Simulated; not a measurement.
{"property": "core-level binding energies and their shifts (XPS)", "surface": "bare W(110)", "species": "HCl (hydrogen chloride), adsorbed whole. Its Cl is bonded to 1 W of the surface.", "structure_from": "r²SCAN+rVV10 in our DFT code relaxed it, after a search with a learned potential. It's the lowest structure found in which the adsorbate stays whole, but the search also met a lower product of a reaction. In that functional it lies at -0.43 eV from the clean slab and the free adsorbate.", "series": ["Core levels after adsorption of the hydrides of Si, P, S and Cl on bare W(110), changing the element", "Core levels after adsorption of the hydrogen halides on bare W(110), changing the halogen", "Core levels after adsorption of chlorinating gases on bare W(110), changing the gas", "Core levels after adsorption of HCl on the close-packed faces of bare metals, changing the metal", "Core levels after adsorption of HCl on the metals, nitrides and oxides that meet in selective deposition, changing the surface"], "slab": "The slab was cut from the bulk crystal, with 4 atomic layers. The lowest 2 are held at the bulk's places. Here its cell has 64 W, Cl and H in all, on 1.13 nm², which makes 0.88 of the added species per nm².", "definition": "A binding energy is the energy that takes one electron out of that atom's core shell, with the other electrons relaxed and the nuclei held, as in the main line of an X-ray photoelectron spectrum (XPS). It counts from the Fermi level. For a shift from a gas, the clean face's work function is added. A shift is this line less the other, so that a positive one is a higher binding energy. Its initial-state part is the change in the depth of the shell's Kohn–Sham level without a hole, and its final-state part is the rest, which is negative where the hole is better screened. Satellites, multiplets and vibrations are left out.", "method": "Plane-wave PAW DFT in VASP 6.6.1, in r²SCAN, RPBE and PBEsol, all on that one structure, with a cutoff of 450 eV, real-space projectors, Gaussian smearing of 0.15 eV, a Γ-centred 3×3 mesh, and the Coulomb kernel cut off across the vacuum. The PAW files are W_sv_GW, Cl_GW and H. Each energy is the difference of two self-consistent total energies, with and without the hole (ΔSCF). The hole is spherical and has no spin, and the rest of the core is frozen. The runs have no spin. The electron goes to the Fermi level. Our own classical correction, for a charge and its mirror image with the calculated dipole, takes out the repulsion of the hole's periodic images. Charges are Bader's, from critic2, and count the hole's own. They're only a rough guide to a shift, since a hole makes its atom's basin swell, and the border between two atoms of one element moves easily. So a species' gain of Bader electrons overstates what the hole draws from the slab, most of all where its atom is bonded to the surface. A bond here is a distance within about 0.4 Å of the sum of two covalent radii.", "scale": "The calculation gives only differences, so each functional is made to match one measured line of each element, which no shift depends on: Cl 2p3/2 at 207.39 eV in HCl gas (as given by Beach, 1985); W 4f7/2 at 31.4 eV from the Fermi level in tungsten (as given by the X-Ray Data Booklet).", "known_errors": "Our lab check was on faces of metals, clean and with atoms or small molecules. r²SCAN missed 19 measured shifts of the substrate's own top atoms by 0.07 eV on average, or 20% of their mean size (RPBE by 0.06 eV and PBEsol by 0.06 eV), and by 0.1 at most, and had the right sign in 15 of the 15 of 0.2 eV or more. It missed 34 binding energies by 0.20 eV on average, or 0.05% (RPBE by 0.26 eV and PBEsol by 0.27 eV), and by 0.7 at most. In a change of those from one species or surface to another it missed by 0.29 eV, or 23% of the changes' mean size. That met our own marks. It had no case like this one, with such a species on this sort of substrate, so these values' errors may be larger. On the molecules by which we chose the PAW files, r²SCAN's shifts differed on average from those of all-electron PySCF, whose whole core relaxes, by 0.09 eV for Cl (3%; 7 molecules; 0.03 eV in the final-state part alone) and 0.07 eV for W (1%; 4 molecules; 0.03 eV in the final-state part alone). In tests on Al, Cu or Ru, a line moved by 0.02 eV on average and 0.07 at most with the holes twice as far apart, at the same coverage (6 holes, in PBEsol); by 0.01 eV on average and 0.02 at most with a finer k-mesh (6 holes, in PBEsol); by 0.04 eV on average and 0.14 at most with a cutoff of 600 eV and exact projectors (6 holes, in r²SCAN). At the top of a tall species the holes' distance moved one by 0.11 eV. No thicker slab of a metal was tested. No shift of a surface species from a free molecule was checked against measurements, and such a one also has the error of the face's vacuum level. The lines are for this coverage, and include the field of the species in the other cells. In three PBEsol tests outside metals, a quarter of the coverage moved a line by 0.14 to 0.37 eV, or 14 to 27% of the species' change to the vacuum level. A line also depends on its structure: bonds 0.02 Å shorter moved one molecule's Hf 4f by 0.22 eV.", "substrate": {"about": "Its own lines are of a hole in a supercell of 64 atoms of the bulk crystal, at the slab's calculated lattice. The scales' crystals have lattices of their own, so even a pure metal's line can differ a little from the one that sets its scale.", "binding_energy_eV": {"W 4f7/2": {"r²SCAN": 31.39, "RPBE": 31.39, "PBEsol": 31.39}}, "clean_face's_work_function_eV": {"r²SCAN": 4.92, "RPBE": 4.68, "PBEsol": 4.92}, "work_function_with_the_species_in_r²SCAN_eV": 4.44}, "lines": [{"line": "Cl 2p3/2", "atom": "Cl1", "which_is": "Cl in HCl, bonded to H, and to W of the surface", "atoms_like_it_with_itself": 1, "bond_lengths_ang": {"H": [1.29], "surface W": [2.67]}, "height_over_the_clean_face's_outermost_heavy_atom_ang": 2.7, "binding_energy_eV": {"r²SCAN": 200.75, "RPBE": 200.7, "PBEsol": 200.68}, "shifts": [{"from": "free HCl's Cl bonded to H", "eV": {"r²SCAN": -1.73, "RPBE": -2.01, "PBEsol": -1.79}, "initial-state_part_in_r²SCAN_eV": 2.06, "final-state_part_in_r²SCAN_eV": -3.79}], "in_r²SCAN": {"bader_charge_without_and_with_the_hole_e": [-0.36, 0.04], "species'_gain_of_bader_electrons_with_the_hole": 0.63, "correction_for_the_hole's_images_already_included_eV": -0.01}}, {"line": "W 4f7/2", "atom": "W2", "which_is": "surface W bonded to 10 W, and to Cl of the species", "atoms_like_it_with_itself": 1, "bond_lengths_ang": {"W": "2.74 to 3.18", "species Cl": [2.67]}, "height_over_the_clean_face's_outermost_heavy_atom_ang": 0.1, "binding_energy_eV": {"r²SCAN": 31.27, "RPBE": 31.27, "PBEsol": 31.29}, "shifts": [{"from": "the substrate's own line", "eV": {"r²SCAN": -0.12, "RPBE": -0.12, "PBEsol": -0.1}, "initial-state_part_in_r²SCAN_eV": 0.04, "final-state_part_in_r²SCAN_eV": -0.16}], "in_r²SCAN": {"bader_charge_without_and_with_the_hole_e": [0.08, -0.48], "correction_for_the_hole's_images_already_included_eV": 0.0}}], "agreement_of_the_functionals": {"shifts_whose_sign_they_agree_on": 2, "shifts_whose_sign_they_disagree_on": 0, "their_mean_span": "0.15 eV, or 16% of the shifts' mean size"}, "clean_face's_top_atoms'_binding_energies_in_r²SCAN_eV": ["W bonded to 10 W, 0.0 Å deep: 31.16", "W bonded to 14 W, 2.2 Å deep: 31.40"], "structure": {"about": "In Å, with z along the outward normal. The atoms with lines are numbered, and the rest of the species and the slab's nearest atoms follow.", "cell_ang": [[10.951, 0.0, 0.0], [-3.65, 10.325, 0.0], [0.0, 0.0, 20.0]], "atoms": ["Cl1 0.00 0.00 0.00", "W2 0.05 0.07 -2.67", "H 0.73 1.03 0.27", "W -0.86 -1.22 -4.91", "W 0.97 1.36 -4.91", "W -2.70 0.06 -2.76", "W -0.85 2.66 -2.76", "W 0.97 -2.53 -2.76", "W 2.81 0.07 -2.76", "W -1.76 1.35 -4.90", "W 1.87 -1.22 -4.90", "W -1.78 -2.53 -2.75", "W 1.89 2.66 -2.75"]}, "run_times": ["the ground state of a slab in VASP, in PBEsol and then RPBE and then r²SCAN (66 atoms): 6,350 s on 16 vCPUs (AMD EPYC).", "a core hole of a slab in VASP, in PBEsol and then RPBE and then r²SCAN, 2 runs (66 atoms): 4,292 to 5,673 s each on 16 vCPUs (AMD EPYC, Intel Xeon)."]}